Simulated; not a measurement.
{"film": "amorphous In–Zn oxide (In:Zn = 1:5)", "defect": "one added H", "method": "Plane-wave PAW DFT in VASP 6.6.1, with the potentials In_d, Ga_d_GW, Zn, O and H, at 450 eV, in a periodic amorphous cell of about 72 metal atoms, made self-consistent at the one k-point (¼, ¼, ¼). Each run begins with a rough one in PBEsol, which in a charged cell gives a BRMIX warning, as it starts from neutral atoms. Every run is a single point at a structure that r²SCAN relaxed in our DFT code, in a cell that a learned potential had quenched. A defect's structure is a minimum from a search about one site. It needn't be the lowest there, nor its charge the stable one. The cell has one defect for about 100 O, and a uniform background cancels any charge. Its O are matched to the perfect film's by the least movement, which also names any vacant site, and a distance from the defect is from the nearest of that site and its H. r²SCAN and LAK are meta-GGAs, and HSE06 is a screened hybrid. A shift is a core electron's binding energy, as XPS sees it, less its element's mean in the perfect cell. An initial-state shift has no hole, and is that of the depth of r²SCAN's 1s level, for the metals too. A shift with the hole comes from the cost in total energy of taking an electron from one atom's O 1s, In 3d, Ga 2p or Zn 2p shell and out of the cell, while the valence electrons relax, without spin, and the atoms and the other core electrons are held. That cost less the 1s level's depth is set against its mean over eight O, or two atoms of that metal, drawn at random from the perfect cell, and the difference is added to the initial-state shift. A defect's cell is aligned with the perfect one on the levels of the half of the atoms that lie furthest from the defect. The atoms described are any hydroxyl's O, the nearest metal to any H on metal and, where electrons are trapped, the nearby metal or pair of metals whose spheres gain most s electrons in r²SCAN. Beside an H, those must also match the metals that hold the electrons in our DFT code. If that leaves no O or no metal, the most changed one is added, which is that within 4 Å whose 1s level the defect moves most, up or down. In, Ga and Zn count as bonded to O within 2.65, 2.35 and 2.5 Å, and to H within 2.45, 2.2 and 2.25, and H to O within 1.3.", "film's_making": "The film is modelled by 6 cubic, periodic and stoichiometric cells of 150 atoms, with no surface and no hydrogen of their own. A learned potential cooled each from a melt, at 30 K/ps from 1,900 to 700 K, at no pressure. Most compositions were cooled more slowly, but those like this one then tend to crystallise. 2 more of this film's cells were dropped for beginning to crystallise. r²SCAN relaxed the cells to zero pressure, though a cube keeps a shear stress of about 1 GPa, and aged them: it put a vacancy (neutral, and +2) or a proton at each O, or a hydride beside each metal atom, relaxed, undid that and relaxed again, and kept any form that was over 0.04 eV lower with no O–O or metal–metal bond. A wider search can still find lower ones. A sputtered or ALD film isn't made so, and its structure may differ.", "known_errors": "An initial-state shift can have the wrong sign beside a defect: in our first 450 or so defects, r²SCAN's hole added 0.4 to 1.0 eV at a hydroxyl, and took 0.3 to 1.0 eV from a metal with trapped electrons, 0.2 ± 0.1 from a hydride's metal and 0.1 ± 0.2 from an O beside a vacancy. Beside a charged defect that was alone, with no free carriers, the shifts would be roughly 0.2 eV higher for each positive charge and lower for each negative one, which can be 100% of them, and that isn't added. The few drawn atoms leave the zero of the shifts with a hole unsure by about 0.04 eV, or 8% of a shift of 0.5 eV. In five defects' cells, a cutoff of 600 eV or four k-points moved r²SCAN's shifts by at most 0.01 eV, or 2% of their mean size. Between gases, such shifts were within about 5% of those of PySCF with all electrons, though each metal had only two or three gases. No larger cell was tried, and no second code has repeated a film.", "lab_check": "Against hydroxyls' measured O 1s shifts in eight crystalline hydroxides and oxyhydroxides, r²SCAN's were 14% (0.16 eV) off on average, mostly too small, which passes our bar of 25%. LAK's and HSE06's were 12% off. In amorphous InGaZnO₄, ZnGa₂O₄ and ZnAl₂O₄, seven separations of O 1s from a metal's line, less the same in that metal's own oxide, were 92% (0.23 eV) off in r²SCAN, which misses that bar, though the sources themselves scatter by 0.1 to 0.3 eV. The shifts of metal–metal bonds in GaSe and InSe had the right sign and were 33% too small, but are too few for a test. No shift at a vacancy or a hydride was checked.", "series": "XPS shifts: added H atoms in amorphous In–Zn oxide (In:Zn = 1:5)", "cell": {"name": "cell 5, site 81", "atoms_with_no_defect": "In12 Zn60 O78", "side_Å": 12.18, "film's_density_g/cm³": 5.92}, "charge": "−1", "hydrogen_is": "H on metal", "atoms_within_4_Å_of_the_defect_or_described_below,_by_their_numbers_in_this_cell,_xyz_in_Å": "H 150: 0.00 0.00 0.00; Zn 53: 1.63 0.33 0.23; Zn 26: -0.38 0.32 -1.66; Zn 12: -0.84 -0.28 1.72; O 121: -1.98 -0.63 -1.44; O 81: -0.59 1.69 1.98; O 103: 1.85 -0.86 1.77; O 139: 2.74 -0.06 -1.27; Zn 63: 0.56 2.87 0.94; O 106: -0.21 -2.79 1.49; O 133: 2.31 2.12 0.51; Zn 65: -3.18 0.14 -0.08; O 80: 0.66 1.18 -2.93; O 138: -2.78 -0.71 1.67; Zn 36: 1.65 -2.75 0.99; O 118: 0.03 3.33 -0.93; O 82: -2.83 2.01 -0.05; Zn 40: -2.37 -2.53 -0.85; Zn 38: -1.79 2.78 -1.41; O 107: -0.56 -0.79 3.61; Zn 18: 1.34 -0.40 3.67; Zn 49: 3.04 -1.97 -1.63; O 144: 1.96 -3.38 -0.84", "about_this_form": ["This form came from a search for H on metal, which usually isn't the lowest at this charge: in r²SCAN a hydroxyl beside a metal–metal bond is often lower."], "atoms": [{"line": "O 1s of atom 80", "is": "the most changed O within 4 Å", "neighbours_(and_how_many_O_each_metal_has)": "Zn at 1.86 Å (2 O), Zn at 2.01 Å (4 O), Zn at 2.01 Å (4 O), In at 2.15 Å (5 O)", "from_the_defect_Å": 3.23, "in_the_perfect_film": "Zn at 1.96 Å (4 O), Zn at 1.99 Å (4 O), Zn at 2.00 Å (4 O), In at 2.12 Å (5 O)", "moved_from_there_Å": 0.15, "initial-state_shift_in_r²SCAN_eV": 0.47, "of_which_the_change_from_the_perfect_film_eV": 0.46, "shift_with_the_hole_eV": {"r²SCAN": 0.5, "LAK": 0.51, "HSE06": 0.54}}, {"line": "Zn 2p of atom 53", "is": "the nearest metal to an H on metal", "neighbours": "O at 1.91, 1.94 and 1.96 Å; H at 1.67 Å; nearest metal Zn at 2.76 Å", "from_the_defect_Å": 1.67, "in_the_perfect_film": "O at 1.92, 1.98, 2.00 and 2.02 Å; nearest metal Zn at 2.78 Å", "moved_from_there_Å": 0.23, "initial-state_shift_in_r²SCAN_eV": 0.88, "of_which_the_change_from_the_perfect_film_eV": 0.81, "shift_with_the_hole_eV": {"r²SCAN": 0.47, "LAK": 0.42, "HSE06": 0.48}}], "other_atoms_within_4_Å": {"columns": "the atom (and its neighbours), its distance from the defect in Å, its initial-state shift in r²SCAN, and the change in that from the perfect film, in eV", "rows": ["Zn 26 (2 O and 1 H, was 4 O) 1.73 1.88 1.39", "Zn 12 (3 O and 1 H, was 4 O) 1.93 0.76 0.81", "O 121 (InZn3, was Zn4) 2.52 0.45 0.37", "O 81 (Zn4) 2.67 0.04 0.16", "O 103 (Zn4) 2.70 0.21 0.21", "O 139 (InZn3) 3.03 0.12 0.20", "Zn 63 (4 O) 3.08 0.01 0.19", "O 106 (InZn2, was InZn3) 3.17 0.15 0.01", "O 133 (Zn4) 3.18 -0.05 0.13", "Zn 65 (4 O) 3.19 0.19 0.22", "O 138 (Zn4) 3.32 0.45 0.35", "Zn 36 (4 O) 3.36 0.25 0.19", "O 118 (Zn4) 3.46 0.00 0.36", "O 82 (Zn4) 3.47 -0.23 -0.39", "Zn 40 (4 O, was 5 O) 3.57 0.39 0.11", "Zn 38 (4 O) 3.60 -0.06 -0.15", "O 107 (InZn3) 3.73 0.17 0.12", "Zn 18 (4 O) 3.93 0.38 0.14", "Zn 49 (4 O) 3.97 0.21 0.23", "O 144 (Zn4) 4.00 0.32 0.22"]}, "initial-state_shifts_in_r²SCAN_of_the_cell's_78_O": {"mean_change_from_the_perfect_film_of_the_12_within_4_Å_eV": 0.18, "greatest_eV": {"here": 0.81, "at_the_same_sites_in_the_perfect_film": 0.9}, "number_over_+0.8_eV": {"here": 1, "at_the_same_sites_in_the_perfect_film": 1}}, "rough_addition_to_the_shifts_beside_the_defect_if_it_were_alone,_with_no_background_or_free_carriers,_as_a_point_charge_in_the_film's_calculated_static_permittivity_eV": -0.23, "mean_seconds_for_one_hole_on_16_vCPUs,_with_the_last_two_starting_from_r²SCAN's_orbitals": {"the start in PBEsol": 217, "r²SCAN": 340, "LAK": 402, "HSE06": 2061}, "run_times": ["r²SCAN ground state, with core levels and field gradients, in VASP, 2 runs (150 to 151 atoms): 309 to 380 s each on 16 vCPUs (Intel Xeon).", "single points with a core hole in r²SCAN, then LAK, then HSE06, in VASP, 2 runs (151 atoms): 2,000 to 4,043 s each on 16 vCPUs (AMD EPYC, Intel Xeon).", "LAK ground state, with core levels and field gradients, in VASP (151 atoms): 620 s on 16 vCPUs (AMD EPYC).", "HSE06 ground state, with core levels and field gradients, in VASP (151 atoms): 1,612 s on 16 vCPUs (Intel Xeon)."]}